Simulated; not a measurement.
{"material": "amorphous SiO₂/largely crystalline HfO₂ with an oxide layer of 50% Sn and 50% Sr", "family": "dipole layers between amorphous silica and largely crystalline hafnia", "design": {"dopant": "Sr", "codopant": "Sn", "share": 50}, "added_cations_1e14_per_cm2": {"Sn": 3.63, "Sr": 3.63}, "method": "Learned potentials made this structure. NEP89 quenched the two films, and PET-MAD relaxed them, and then, with every mass set to 25 u, melted the middle of the stack at 5000 K, held it at 3200 K for 4.5 ps, cooled it to 1400 K in 9 ps and then to 100 K, and relaxed it. r²SCAN at 500 eV (PAW, Γ point, dipole correction) then relaxed it for up to 12 steps, towards 0.12 eV/Å. Atoms tagged 0 stayed where the potentials put them, and those tagged 2 moved as one body. The undoped stacks' and crystalline oxides' values were calculated beforehand in the DFT code, with the same PAW files. A threshold shift is the vacuum step of a blank, which is the same stack with a layer of HfO₂, less this stack's.", "check_against_measurements": "This method missed its check: for six elements, differences between mean shifts were 0.32 V off, where 0.25 was allowed and predicting no change gives 0.44. That supports a large change's direction, and not its size. The other quantities are unchecked. No measured shift was compared for Sn. Measured with Sr alone, in other stacks: the most negative of five caps of unknown dose (Kirsch et al., Applied Physics Letters, 2008), whose shifts were 0.25 to 0.6 V in size (Sivasubramani et al., VLSI Symposium 2007).", "limits": "There is no silicon channel, gate metal or fixed charge, and the layer was put at the interface by hand. The potentials have no explicit long-range electrostatics. PET-MAD's energies favour large dipoles more than r²SCAN's do, so it probably exaggerates differences between layers. The slab's free faces can set its gap. The melt's height is fixed by an assumed volume for each oxide, which the added thickness mostly repeats.", "note": "This is one small glass. Its step scatters from glass to glass by 0.6 to 1.2 V, depending on the layer, so only the mean of many is a prediction. A state's shares are as the DFT code divides it among the atoms, and another division would give other shares.", "zero_of_the_shifts": "The blank only adds HfO₂ to HfO₂, which should shift nothing, yet its vacuum step lies 0.26 ± 0.05 V from that of the stack with no layer, for an unknown cause. So the zero of these shifts is unsure by about that much, and those from the blank were mostly more negative than the measured ones.", "threshold_shift_of_all_cells_V": {"mean": -0.624, "standard_error": 0.077, "cells": 123, "mean_from_the_stack_with_no_layer": -0.378}, "left_out_of_the_mean_because": "the gap was under 0.2 eV", "r2SCAN": {"vacuum_step_hafnia_less_silica_eV": -1.248, "slab_gap_eV": 0.051, "highest_filled_state_shares": {"Si": 0.04, "O": 0.95, "Hf": 0.0, "Sn": 0.0, "Sr": 0.01}, "lowest_empty_state_shares": {"Si": 0.05, "O": 0.54, "Hf": 0.0, "Sn": 0.4, "Sr": 0.0}, "threshold_shift_V": -1.057, "largest_force_left_eV_per_angstrom": 0.2, "dopants": {"Sn": {"effective_coordination_number": 5.0, "oxygen_bond_angstrom": 2.064, "share_of_its_oxygens_on_Si": 0.8, "share_of_its_oxygens_on_Hf": 0.25}, "Sr": {"effective_coordination_number": 4.96, "oxygen_bond_angstrom": 2.474, "share_of_its_oxygens_on_Si": 0.85, "share_of_its_oxygens_on_Hf": 0.4}}, "Si_O_Si_bridges": 36, "oxygens_on_one_Si": 24, "O_O_bonds": 0}, "structure_from_the_learned_potentials": {"cell_angstrom": [10.5, 10.5, 29.0], "elements": "Si O Si Si Si O O Si O O Si O O O O O Si O Si O O O O Si O Si Si O O O O Si O O O Si Si Si O O O Si Si Si Si O Si O O O O O O Si O O Si O O O O O O O O O Si O O Si O O Hf Hf O O O O Hf O Hf O O O O O O O Hf O O O O Hf Hf O O O Hf Hf O O Hf Hf O O O Hf O O O O O O O Hf Hf O Hf O O O O O O O O Hf O Hf O Hf Hf O O Hf O Hf O Hf O Hf Hf O Sn O Sr Sn O Sr O O O O O O Sn Sr Sn O O O O Sr", "tags": "00010100000110000111010101100011010000111011011010101100001101001110101121222121112211121121222212212221221122112221221111221112121121122122111111111111111111111111", "positions_angstrom": [[4.517, 4.554, 6.013], [3.075, 4.313, 6.706], [4.161, 9.939, 6.03], [6.317, 6.177, 16.682], [8.043, 7.101, 6.096], [4.448, 0.7, 10.002], [4.951, 3.144, 5.357], [3.866, 0.668, 8.511], [1.1, 3.578, 8.373], [8.564, 9.489, 8.462], [5.426, 1.963, 6.374], [4.662, 8.173, 10.902], [7.748, 10.298, 15.799], [9.339, 2.092, 8.101], [1.422, 2.11, 6.266], [8.844, 5.83, 5.499], [1.598, 0.598, 6.847], [5.155, 6.618, 15.633], [3.807, 1.364, 11.356], [5.958, 3.963, 14.034], [9.036, 8.365, 6.158], [3.497, 3.836, 13.871], [6.899, 2.22, 6.939], [0.349, 8.973, 14.405], [2.257, 0.732, 8.325], [4.365, 6.597, 10.361], [4.506, 9.124, 12.254], [7.51, 6.721, 7.593], [4.508, 1.939, 7.728], [8.569, 0.456, 6.205], [0.046, 1.619, 16.235], [2.894, 4.574, 15.23], [5.689, 4.797, 7.12], [4.881, 1.579, 14.655], [2.621, 10.382, 5.811], [6.006, 6.187, 7.892], [9.541, 4.578, 6.215], [8.461, 1.982, 6.72], [8.82, 2.402, 18.5], [5.726, 6.291, 9.474], [4.389, 5.533, 11.603], [9.264, 9.726, 6.994], [4.821, 2.901, 13.669], [9.324, 0.893, 12.855], [1.624, 3.633, 6.82], [2.65, 2.404, 11.017], [9.541, 3.72, 11.904], [5.227, 0.574, 5.559], [2.982, 6.225, 9.655], [0.638, 4.596, 5.956], [8.234, 7.144, 11.829], [5.017, 7.252, 7.172], [8.833, 0.074, 11.631], [0.175, 3.209, 15.89], [9.304, 4.631, 7.848], [4.519, 5.859, 5.022], [5.155, 7.275, 5.545], [0.322, 10.137, 7.039], [7.584, 2.481, 16.267], [3.519, 10.435, 12.184], [6.736, 7.377, 5.161], [2.422, 6.122, 15.069], [4.384, 8.617, 5.124], [4.37, 9.854, 7.67], [0.042, 8.756, 16.023], [9.784, 3.634, 10.298], [9.233, 6.491, 12.864], [8.979, 3.137, 5.698], [9.757, 6.984, 18.093], [10.008, 3.449, 8.734], [4.926, 2.229, 12.196], [4.211, 7.991, 13.364], [3.683, 2.871, 22.458], [1.875, 6.298, 19.878], [8.926, 1.46, 21.972], [3.685, 1.498, 23.932], [1.936, 3.988, 22.156], [10.261, 4.174, 17.092], [0.184, 2.874, 22.453], [3.82, 4.361, 16.514], [5.515, 1.504, 19.781], [5.872, 5.59, 18.186], [5.431, 1.46, 21.972], [3.681, 6.758, 23.903], [3.69, 2.673, 20.295], [0.11, 8.014, 20.26], [10.185, 5.22, 12.327], [1.938, 9.245, 22.144], [5.316, 6.812, 19.775], [0.071, 5.407, 20.396], [7.183, 4.319, 23.976], [8.387, 4.89, 19.135], [3.68, 4.316, 23.978], [0.186, 8.128, 22.424], [5.431, 5.466, 23.542], [8.932, 3.986, 22.161], [1.435, 10.183, 18.793], [3.689, 9.554, 23.962], [8.936, 0.204, 23.55], [0.109, 8.75, 18.094], [5.431, 3.986, 22.166], [0.185, 4.319, 23.971], [7.186, 8.125, 22.428], [3.557, 3.852, 18.415], [0.182, 6.758, 23.896], [5.429, 6.713, 21.95], [7.959, 1.445, 13.755], [8.988, 6.677, 19.883], [5.44, 9.243, 22.147], [1.935, 6.718, 21.946], [6.453, 0.333, 18.446], [1.695, 3.451, 15.431], [7.18, 1.5, 23.933], [0.187, 9.556, 23.962], [0.185, 1.5, 23.923], [7.192, 3.612, 18.049], [3.687, 8.126, 22.425], [7.18, 6.759, 23.904], [8.802, 1.035, 17.057], [3.146, 9.235, 16.671], [8.295, 5.887, 14.084], [0.464, 2.493, 20.277], [8.927, 6.715, 21.946], [7.19, 9.555, 23.967], [7.174, 7.581, 20.242], [3.797, 5.421, 19.787], [8.876, 9.769, 18.062], [1.935, 5.466, 23.534], [7.249, 4.883, 16.295], [7.18, 2.872, 22.459], [6.906, 2.815, 20.277], [6.682, 9.249, 17.231], [8.933, 5.466, 23.537], [3.597, 7.87, 20.329], [5.155, 8.244, 18.317], [5.438, 0.204, 23.551], [1.939, 1.462, 21.97], [10.247, 3.897, 19.083], [8.936, 9.243, 22.145], [1.939, 0.204, 23.548], [3.839, 0.15, 19.758], [2.096, 1.343, 19.791], [3.28, 9.066, 18.643], [7.372, 7.394, 16.869], [3.515, 7.907, 15.212], [1.921, 7.548, 18.315], [7.62, 9.03, 10.451], [7.836, 3.63, 14.454], [10.249, 10.406, 13.865], [6.127, 6.292, 13.081], [9.77, 3.76, 14.701], [2.478, 2.158, 18.016], [5.441, 9.411, 15.575], [10.144, 2.298, 12.523], [8.017, 3.807, 12.398], [1.964, 9.064, 14.338], [6.4, 0.213, 14.345], [9.774, 6.275, 15.89], [2.465, 4.6, 11.089], [10.226, 7.619, 13.655], [6.004, 9.726, 12.612], [1.686, 4.646, 18.697], [5.344, 2.81, 18.205], [2.525, 0.894, 15.696]]}, "structure_after_r2SCAN": {"cell_angstrom": [10.5, 10.5, 29.0], "elements": "Si O Si Si Si O O Si O O Si O O O O O Si O Si O O O O Si O Si Si O O O O Si O O O Si Si Si O O O Si Si Si Si O Si O O O O O O Si O O Si O O O O O O O O O Si O O Si O O Hf Hf O O O O Hf O Hf O O O O O O O Hf O O O O Hf Hf O O O Hf Hf O O Hf Hf O O O Hf O O O O O O O Hf Hf O Hf O O O O O O O O Hf O Hf O Hf Hf O O Hf O Hf O Hf O Hf Hf O Sn O Sr Sn O Sr O O O O O O Sn Sr Sn O O O O Sr", "tags": "00010100000110000111010101100011010000111011011010101100001101001110101121222121112211121121222212212221221122112221221111221112121121122122111111111111111111111111", "positions_angstrom": [[4.517, 4.554, 6.013], [3.075, 4.313, 6.706], [4.161, 9.939, 6.03], [6.828, 5.751, 16.779], [8.043, 7.101, 6.096], [4.38, 0.703, 10.027], [4.951, 3.144, 5.357], [3.866, 0.668, 8.511], [1.1, 3.578, 8.373], [8.564, 9.489, 8.462], [5.426, 1.963, 6.374], [4.796, 7.944, 11.025], [8.216, 9.878, 15.862], [9.339, 2.092, 8.101], [1.422, 2.11, 6.266], [8.844, 5.83, 5.499], [1.598, 0.598, 6.847], [5.675, 6.219, 15.708], [4.07, 1.194, 11.517], [6.46, 3.668, 14.092], [9.036, 8.365, 6.158], [3.981, 3.658, 13.841], [6.899, 2.22, 6.939], [0.909, 8.636, 14.54], [2.257, 0.732, 8.325], [4.564, 6.348, 10.667], [4.865, 8.887, 12.395], [7.51, 6.721, 7.593], [4.508, 1.939, 7.728], [8.569, 0.456, 6.205], [0.646, 1.242, 16.272], [3.399, 4.283, 15.367], [5.689, 4.797, 7.12], [5.362, 1.284, 14.643], [2.621, 10.382, 5.811], [6.006, 6.187, 7.892], [9.541, 4.578, 6.215], [8.461, 1.982, 6.72], [9.402, 1.944, 18.506], [5.632, 6.115, 9.464], [4.966, 5.255, 11.848], [9.264, 9.726, 6.994], [5.34, 2.62, 13.714], [9.785, 0.464, 12.914], [1.624, 3.633, 6.82], [2.887, 2.366, 11.474], [9.969, 3.333, 11.944], [5.227, 0.574, 5.559], [3.001, 5.777, 10.513], [0.638, 4.596, 5.956], [8.946, 6.692, 11.855], [5.017, 7.252, 7.172], [9.299, -0.443, 11.755], [0.722, 2.831, 15.913], [9.304, 4.631, 7.848], [4.519, 5.859, 5.022], [5.155, 7.275, 5.545], [0.322, 10.137, 7.039], [8.086, 2.04, 16.326], [3.915, 10.251, 12.317], [6.736, 7.377, 5.161], [2.965, 5.82, 15.164], [4.384, 8.617, 5.124], [4.37, 9.854, 7.67], [0.553, 8.408, 16.138], [9.889, 3.475, 10.327], [9.932, 6.102, 12.948], [8.979, 3.137, 5.698], [10.178, 6.633, 18.22], [10.008, 3.449, 8.734], [5.287, 2.065, 12.185], [4.681, 7.693, 13.47], [4.191, 2.429, 22.578], [2.41, 5.867, 19.997], [9.434, 1.018, 22.093], [4.193, 1.057, 24.053], [2.444, 3.547, 22.276], [10.807, 3.79, 17.11], [0.692, 2.432, 22.574], [4.366, 3.911, 16.558], [5.983, 1.074, 19.918], [6.39, 5.148, 18.268], [5.94, 1.018, 22.092], [4.189, 6.316, 24.024], [4.193, 2.265, 20.392], [0.581, 7.606, 20.367], [10.916, 4.734, 12.397], [2.446, 8.803, 22.264], [5.838, 6.381, 19.882], [0.608, 4.964, 20.466], [7.692, 3.877, 24.097], [8.944, 4.433, 19.18], [4.188, 3.874, 24.098], [0.695, 7.687, 22.544], [5.94, 5.025, 23.662], [9.44, 3.544, 22.282], [1.93, 9.788, 18.933], [4.197, 9.113, 24.082], [9.444, -0.238, 23.67], [0.59, 8.357, 18.301], [5.939, 3.545, 22.286], [0.694, 3.877, 24.091], [7.694, 7.683, 22.549], [4.091, 3.426, 18.532], [0.691, 6.317, 24.016], [5.937, 6.272, 22.07], [8.425, 1.058, 13.789], [9.497, 6.199, 20.017], [5.949, 8.801, 22.267], [2.444, 6.276, 22.066], [6.874, -0.13, 18.597], [2.231, 3.131, 15.418], [7.689, 1.059, 24.054], [0.696, 9.114, 24.082], [0.694, 1.058, 24.044], [7.716, 3.122, 18.222], [4.196, 7.684, 22.546], [7.689, 6.317, 24.025], [9.389, 0.619, 17.037], [3.652, 8.858, 16.851], [8.972, 5.536, 14.155], [0.967, 2.091, 20.379], [9.436, 6.273, 22.067], [7.698, 9.114, 24.088], [7.687, 7.119, 20.334], [4.322, 4.983, 19.884], [9.34, 9.396, 18.108], [2.443, 5.025, 23.655], [7.77, 4.472, 16.341], [7.689, 2.43, 22.579], [7.423, 2.396, 20.297], [7.214, 8.853, 17.375], [9.441, 5.024, 23.657], [4.112, 7.418, 20.441], [5.661, 7.807, 18.414], [5.947, -0.238, 23.671], [2.447, 1.02, 22.091], [10.822, 3.468, 19.127], [9.444, 8.802, 22.265], [2.447, -0.237, 23.668], [4.322, -0.269, 19.916], [2.587, 0.928, 19.941], [3.793, 8.645, 18.813], [7.857, 6.991, 16.934], [4.106, 7.628, 15.366], [2.396, 7.156, 18.455], [8.187, 8.59, 10.478], [8.338, 3.266, 14.624], [10.734, 10.035, 13.959], [6.802, 6.063, 13.281], [10.292, 3.258, 14.698], [2.944, 1.772, 18.147], [5.892, 9.057, 15.643], [10.55, 1.864, 12.409], [8.521, 3.533, 12.579], [2.522, 8.784, 14.488], [6.884, -0.144, 14.436], [10.27, 5.95, 16.052], [3.139, 4.294, 11.878], [10.898, 7.238, 13.733], [6.393, 9.441, 12.657], [2.224, 4.268, 18.742], [5.831, 2.348, 18.286], [3.107, 0.539, 15.967]]}, "run_times": ["melt and quench of 2 cells with the learned potential PET-MAD, 64 runs (164 atoms): 2,154 to 6,388 s each on 4 vCPUs (AMD EPYC, Intel Xeon).", "r²SCAN relaxation, 127 runs (164 atoms): 113 to 1,072 s each on 16 vCPUs (AMD EPYC, Intel Xeon).", "HSE06 single point, 3 runs (164 atoms): 432 to 1,224 s each on 16 vCPUs (AMD EPYC, Intel Xeon)."]}